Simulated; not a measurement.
{"formula": "YIr3Al2", "space_group": "P6/mmm", "property": "Bader charges", "method": {"name": "r²SCAN, with Bader's analysis of the density", "program": "our DFT code", "known_error": "In our tests on over 100 crystals, our DFT code's and VASP's mean charges of an element differed by 0.01 e in the median, and by about 0.3 e at most, in perchlorates, where our DFT code's match a calculation with all the electrons."}, "notes": ["A Bader charge is not an oxidation state: in a salt it's usually smaller, and in an alloy it also counts how the atoms share the space.", "Our own script averages the atoms' charges, and gives any maximum of the density on a bond between two like atoms of a non-metal or metalloid to those atoms.", "Electrons between the atoms, as in an electride, count as an atom's unless the density has a maximum there.", "The values leave out spin–orbit coupling."], "structure": {"cell": {"a": 5.534, "c": 3.812}, "sites": [["Y", "1a", 0, 0, 0], ["Ir", "3g", 0.5, 0, 0.5], ["Al", "2c", "1/3", "2/3", 0]], "relaxed_in": "r²SCAN", "starting_structure": "a calculated one from the Alexandria database"}, "values": {"mean_charges_e": {"Y": 1.86, "Ir": -2.0, "Al": 2.07}, "mean_basin_volumes_Å3": {"Y": 15.2, "Ir": 25.1, "Al": 5.3}}, "ground_state": {"method": "r²SCAN", "program": "our DFT code", "energy_above_hull_meV_per_atom": 100, "magnetic_order": "none"}, "run_times": {"this_property": ["Our DFT code, r²SCAN single point with Bader charges (6 atoms, 1,053 k-points): 17 s on 4 vCPUs (Intel Xeon)."]}}